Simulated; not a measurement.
{"formula": "CuFeO2", "space_group": "R-3m", "property": "orbital make-up of the electronic states", "method": {"name": "r²SCAN+U (U = 2.5 eV on Fe), with Löwdin's projections of the states", "program": "our DFT code", "known_error": "In our tests on eleven compounds of Cr to Ni, VASP's U, which acts on other orbitals than our DFT code's, gave the d states 1 to 9 points more of the valence edge, in one made the lowest empty state another band's, and moved the d states' centre up by up to 0.4 eV and the anion's p down by up to 0.6 in the five where those were compared, while another choice of orbitals often changes a share by 10 to 60% of itself."}, "notes": ["Our DFT code projects the states on free atoms' orbitals, made orthogonal by Löwdin's method, and our own script averages over energy, so counts and shares are approximate.", "A shell's centre is the mean energy of the middle 80% of its filled states, over all its element's atoms, and its marks are the means around their 10% and 90% points. Its count includes its share of the bonds, so a formally empty shell has one too.", "What a shell has below the lowest energy that is counted, as in the 2s bands of N, O and F, is left out, so its count can be short.", "Energies are from the valence-band top, and states are counted down to −12 eV. A shell may have gaps between its marks, so its centre is a mean and needn't be a level. Weight in a distant band can pull a mark far out, and the centre too.", "The U lowers the filled states of the shell that it acts on and raises the empty ones, so these figures depend on its size.", "The shares of the highest filled and the lowest empty state are means over any states that are degenerate with them. Those within 0.3 eV can differ, since a flatter band nearby can outweigh that state.", "The rest of the states lies in shells that aren't named, such as most elements' outer s, or in no orbital, as between the atoms. Most metals' empty p shells aren't projected on, so their neighbours' counts and shares take in part of that weight.", "The remaining notes are on the crystal's structure and ground state.", "r²SCAN binds monovalent Cu in oxides too weakly against divalent Cu and the metal, by about 0.1 eV for each Cu atom in our test against measurement. So it makes Cu₂O unstable against CuO and Cu, though the real one is stable.", "In our tests on oxides, the gap in r²SCAN with a U missed measured ones by 0.5 eV on average, and was about as often too wide as too narrow.", "r²SCAN+U can choose the wrong magnetic order, or give one to a crystal that really has none."], "caution": "The crystal's structure or ground state is in some doubt; see the notes after the results.", "values": {"filled_shells": {"Cu 3d": {"electrons_per_atom": 9.6, "centre_eV": -1.54, "lower_mark_eV": -3.5, "upper_mark_eV": -0.6}, "Fe 3d": {"electrons_per_atom": 5.7, "centre_eV": -6.89, "lower_mark_eV": -8.4, "upper_mark_eV": -3.0}, "O 2p": {"electrons_per_atom": 5.2, "centre_eV": -4.55, "lower_mark_eV": -7.3, "upper_mark_eV": -1.7}}, "shares_within_0.3_eV_of_the_valence_band_top_percent": {"Cu 3d": 68, "O 2p": 16, "Fe 3d": 4, "the rest": 12}, "shares_within_0.3_eV_of_the_conduction_band_bottom_percent": {"Fe 3d": 89, "O 2p": 5, "Cu 3d": 2, "the rest": 4}, "shares_of_the_highest_filled_state_percent": {"Cu 3d": 65, "O 2p": 20, "Fe 3d": 5, "the rest": 10}, "shares_of_the_lowest_empty_state_percent": {"Fe 3d": 88, "O 2p": 4, "Cu 3d": 1, "the rest": 7}}, "structure": {"cell": {"a": 3.039, "c": 17.134}, "sites": [["Cu", "3a", 0, 0, 0], ["Fe", "3b", 0, 0, 0.5], ["O", "6c", 0, 0, 0.1066]], "relaxed_in": "r²SCAN+U (U = 2.5 eV on Fe)", "starting_structure": "a measured one from the Crystallography Open Database"}, "ground_state": {"method": "r²SCAN+U", "program": "our DFT code", "energy_above_hull_meV_per_atom": 12, "magnetic_order": "antiferromagnetic"}, "notes_on_the_results": {"notes": ["The remaining notes are on the crystal's structure and ground state.", "In its magnetic order, a distortion strains the crystal by up to 0.2%, which is averaged out in the structure that is given."]}, "run_times": {"this_property": ["Our DFT code, r²SCAN+U single point with density of states (16 atoms, 10×10×10 k-mesh, 19×19×19 k-mesh for the density of states, spin-polarised): 5.5 min on 16 vCPUs (AMD EPYC)."]}}